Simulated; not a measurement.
{"formula": "CaIn2ZrO6", "space_group": "R3", "property": "infrared spectrum", "method": {"name": "r²SCAN, from the harmonic vibrations at Γ and the Born charges", "program": "dft", "known_error": "In our tests of r²SCAN on 200 measured infrared and Raman lines of 41 crystals, half of the frequencies were within 1.6% and nine in ten within 7%, soft ones worst, but no intensity was compared with a measurement."}, "notes": ["By symmetry, the optical modes are 9A + 9E, seen in both Raman and infrared spectra.", "Only a few kinds of bond are examined in naming a mode's motion, so it may also stretch others.", "The lines are at their harmonic, transverse frequencies. Stability away from Γ wasn't calculated. Intensities are areas, averaged over directions and for a mole of the formula as it's written. A relative one has the largest as 100. Brackets give the direction of the field that is absorbed. Only the main shares of the kinetic energy are given.", "The remaining notes are on the crystal's structure and ground state.", "The gap in r²SCAN is typically 20 to 30% too narrow, by our tests."], "values": {"infrared_active_lines": 18, "strongest_line_cm-1": 409, "its_intensity_km_per_mol": 2646, "total_intensity_km_per_mol": 8476, "highest_polar_longitudinal_frequency_cm-1": 650, "lines": [{"frequency_cm-1": 133, "symmetry": "A (∥ c)", "relative_intensity": 0, "raman_active": true, "kinetic_energy": "In 69%, Zr 23%"}, {"frequency_cm-1": 172, "symmetry": "E (⊥ c)", "relative_intensity": 0, "raman_active": true, "kinetic_energy": "In 82%"}, {"frequency_cm-1": 195, "symmetry": "A (∥ c)", "relative_intensity": 0, "raman_active": true, "kinetic_energy": "Ca 42%, In 39%"}, {"frequency_cm-1": 209, "symmetry": "E (⊥ c)", "relative_intensity": 1, "raman_active": true, "kinetic_energy": "In 40%, Zr 30%, Ca 20%"}, {"frequency_cm-1": 237, "symmetry": "A (∥ c)", "relative_intensity": 35, "raman_active": true, "kinetic_energy": "O 44%, Ca 30%, In 24%"}, {"frequency_cm-1": 244, "symmetry": "E (⊥ c)", "relative_intensity": 7, "raman_active": true, "kinetic_energy": "O 57%, Ca 32%"}, {"frequency_cm-1": 264, "symmetry": "E (⊥ c)", "relative_intensity": 8, "raman_active": true, "kinetic_energy": "O 54%, Ca 27%"}, {"frequency_cm-1": 298, "symmetry": "A (∥ c)", "relative_intensity": 18, "raman_active": true, "kinetic_energy": "O 41%, Zr 36%"}, {"frequency_cm-1": 300, "symmetry": "E (⊥ c)", "relative_intensity": 57, "raman_active": true, "kinetic_energy": "O 80%", "motion": "stretches In–O"}, {"frequency_cm-1": 351, "symmetry": "A (∥ c)", "relative_intensity": 0, "raman_active": true, "kinetic_energy": "O 96%"}, {"frequency_cm-1": 379, "symmetry": "E (⊥ c)", "relative_intensity": 20, "raman_active": true, "kinetic_energy": "O 91%", "motion": "stretches In–O"}, {"frequency_cm-1": 409, "symmetry": "E (⊥ c)", "relative_intensity": 100, "raman_active": true, "kinetic_energy": "O 91%", "motion": "stretches Zr–O and In–O"}, {"frequency_cm-1": 433, "symmetry": "A (∥ c)", "relative_intensity": 43, "raman_active": true, "kinetic_energy": "O 94%", "motion": "stretches In–O and Zr–O"}, {"frequency_cm-1": 445, "symmetry": "A (∥ c)", "relative_intensity": 0, "raman_active": true, "kinetic_energy": "O 97%", "motion": "stretches In–O"}, {"frequency_cm-1": 480, "symmetry": "E (⊥ c)", "relative_intensity": 24, "raman_active": true, "kinetic_energy": "O 95%", "motion": "stretches Zr–O and In–O"}, {"frequency_cm-1": 551, "symmetry": "E (⊥ c)", "relative_intensity": 3, "raman_active": true, "kinetic_energy": "O 97%", "motion": "stretches In–O"}, {"frequency_cm-1": 600, "symmetry": "A (∥ c)", "relative_intensity": 0, "raman_active": true, "kinetic_energy": "O 99%", "motion": "stretches In–O"}, {"frequency_cm-1": 631, "symmetry": "A (∥ c)", "relative_intensity": 0, "raman_active": true, "kinetic_energy": "O 100%", "motion": "stretches Zr–O"}]}, "structure": {"cell": {"a": 5.564, "c": 14.743}, "sites": [["Ca", "3a", 0, 0, 0], ["In", "3a", 0, 0, 0.2178], ["In", "3a", 0, 0, 0.7195], ["Zr", "3a", 0, 0, 0.5087], ["O", "9b", 0.0051, 0.3155, 0.1171], ["O", "9b", 0.0658, 0.6928, 0.2772]], "relaxed_in": "r²SCAN", "starting_structure": "a calculated one from the Alexandria database"}, "ground_state": {"method": "r²SCAN", "program": "dft", "energy_above_hull_meV_per_atom": 62, "magnetic_order": "none"}, "notes_on_the_results": {"notes": ["The Born charges, as means over directions and each element's atoms, are 2.50 for Ca, 3.37 for In, 4.98 for Zr and −2.37 for O. A line's dipole needn't follow from the mean Born charges, since their principal values run from −3.44 to −1.55 for O."]}, "run_times": {"this_property": ["r²SCAN DFPT Γ-point phonons, permittivity and Born charges with their ground state (10 atoms, 4×4×4 k-mesh, further k-points of its own for the field's response): 30 s on 16 vCPUs (Intel Xeon)."]}}